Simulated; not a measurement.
{"formula": "Cs2SnAs2", "space_group": "Ibam", "property": "Seebeck coefficient against doping and temperature", "of": {"carriers": "electrons"}, "method": {"name": "Boltzmann equation at a constant relaxation time, on HSE06's bands with spin–orbit coupling, as our own script fitted them to its levels and r²SCAN's", "program": "The DFT code and BoltzTraP2 26.3.1", "known_error": "In our only tests with gaps over 1 eV in r²SCAN, on three oxides and TiCoSb, whose gaps reach 2.2 eV, it fell short of all 14 measured coefficients, typically by a third."}, "notes": ["BoltzTraP2 interpolated the bands from 240 k-points that symmetry leaves distinct, and misses further points near the edges by about 5 meV.", "Each mass is that of one parabolic band with as many electrons and the same conductivity or Seebeck coefficient.", "The values without an axis are for grains of all orientations side by side.", "While one sign of carrier conducts, the coefficient depends on how the relaxation time changes with energy, and not on its length. The second set of values has scattering in proportion to the density of states, which in doped crystals missed measurements by more, nearly always falling short, and sometimes had the wrong sign.", "The highest power factor is sought among the dopings of 10¹⁷ to 10²¹ per cm³ that give the coefficient the carriers' own sign, and leave the Fermi level within 0.5 eV of the gap.", "Doping only moves the Fermi level in the static crystal's bands, which is crude at 10²¹ per cm³. Phonon drag and polarons are left out, and whether the crystal can be so doped or so heated isn't calculated.", "The remaining notes are on the crystal's structure and ground state.", "The gap in r²SCAN+rVV10 is typically 20 to 30% too narrow, by our tests."], "caution": "Some of these results are doubtful; see the notes after them.", "structure": {"cell": {"a": 7.707, "b": 14.698, "c": 6.932}, "sites": [["Cs", "8j", 0.1598, 0.3531, 0], ["Sn", "4a", 0, 0, 0.25], ["As", "8j", 0.1758, 0.099, 0]], "relaxed_in": "r²SCAN+rVV10", "starting_structure": "a measured one from the Crystallography Open Database"}, "values": {"net_doping_per_cm3": [1e+18, 1e+19, 1e+20, 1e+21], "seebeck_coefficient_microvolt_per_K": {"300 K": [-502, -333, -219, -89], "600 K": [-700, -503, -314, -137], "900 K": [-748, -550, -353, -160]}, "seebeck_coefficient_with_scattering_by_density_of_states_microvolt_per_K": {"300 K": [-314, -132, 16, -56], "600 K": [-499, -303, -122, -80], "900 K": [-599, -402, -214, -111]}, "seebeck_coefficient_by_axis_microvolt_per_K": {"a": {"300 K": [-449, -277, -170, -72], "600 K": [-656, -460, -275, -116], "900 K": [-718, -520, -326, -141]}, "b": {"300 K": [-450, -278, -169, -52], "600 K": [-643, -446, -260, -95], "900 K": [-702, -504, -308, -124]}, "c": {"300 K": [-541, -371, -244, -97], "600 K": [-720, -522, -330, -144], "900 K": [-759, -561, -363, -166]}}, "conductivity_over_relaxation_time_1e18_per_ohm_m_s": {"300 K": [0.057, 0.52, 3.8, 27], "600 K": [0.032, 0.32, 3.0, 26], "900 K": [0.028, 0.27, 2.7, 25]}, "conductivity_over_relaxation_time_by_axis_1e18_per_ohm_m_s": {"a": {"300 K": [0.039, 0.33, 2.0, 9.6], "600 K": [0.014, 0.14, 1.2, 8.7], "900 K": [0.01, 0.1, 0.97, 7.9]}, "b": {"300 K": [0.036, 0.31, 1.9, 8.4], "600 K": [0.012, 0.12, 1.1, 6.9], "900 K": [0.0083, 0.083, 0.79, 5.9]}, "c": {"300 K": [0.098, 0.92, 7.7, 64], "600 K": [0.069, 0.69, 6.8, 63], "900 K": [0.064, 0.64, 6.4, 61]}}, "undoped_seebeck_coefficient_microvolt_per_K": {"900 K": -452}, "undoped_seebeck_coefficient_with_scattering_by_density_of_states_microvolt_per_K": {"900 K": -488}, "undoped_seebeck_coefficient_by_axis_microvolt_per_K": {"a": {"900 K": -39}, "b": {"900 K": 91}, "c": {"900 K": -670}}, "undoped_conductivity_over_relaxation_time_1e18_per_ohm_m_s": {"900 K": 0.00023}, "undoped_conductivity_over_relaxation_time_by_axis_1e18_per_ohm_m_s": {"a": {"900 K": 0.00011}, "b": {"900 K": 0.0001}, "c": {"900 K": 0.00047}}, "undoped_carriers_of_each_sign_per_cm3": {"900 K": 5700000000000000.0}, "fermi_level_above_the_conduction_band_bottom_eV": {"300 K": [-0.06, 0.01, 0.07, 0.17], "600 K": [-0.24, -0.12, 0.0, 0.16], "900 K": [-0.44, -0.26, -0.08, 0.13]}, "conductivity_mass_in_electron_masses": {"300 K": [0.49, 0.54, 0.73, 1.0], "600 K": [0.89, 0.89, 0.93, 1.1], "900 K": [1.0, 1.0, 1.0, 1.1]}, "seebeck_mass_in_electron_masses": {"300 K": [1.1, 1.3, 2.4, 3.2], "600 K": [2.5, 2.5, 2.6, 2.7], "900 K": [2.4, 2.4, 2.4, 2.2]}, "highest_power_factor_over_relaxation_time_1e10_W_per_m_K2_s": {"300 K": 26, "600 K": 51, "900 K": 65}, "doping_at_that_power_factor_per_cm3": {"300 K": 4e+20, "600 K": 7e+20, "900 K": 8e+20}, "seebeck_coefficient_at_that_power_factor_microvolt_per_K": {"300 K": -138, "600 K": -166, "900 K": -179}, "gap_of_these_bands_eV": 1.68}, "ground_state": {"method": "r²SCAN+rVV10", "program": "dft", "energy_above_hull_meV_per_atom": 0, "magnetic_order": "none"}, "notes_on_the_results": {"notes": ["The bands are r²SCAN's, corrected by a fit to HSE06's own levels at 48 k-points. Near the edges the fit misses a point that is left out of it by about 8 meV, on average.", "The bands have a gap of 1.68 eV, against a gap of 1.35 eV in r²SCAN with spin–orbit coupling.", "Within 0.3 eV of their bottom, the conduction bands have minima at Γ (one valley) and at a point near k = (0.27, 0, 0.4) (4 valleys, 0.09 eV higher). Here k is in the reciprocal axes of the conventional cell. Valleys with a barrier of under 15 meV between them count as one.", "The undoped values hang on the gap, and the coefficient above all on the assumption that electrons and holes have the same relaxation time. At 900 K they hold only for a perfect crystal, since a real one's defects can outnumber so few carriers. At 900 K the coefficient can be tens of μV/K off, since the sums count no state over 18 kT from the Fermi level. At 300 and 600 K the gap is too wide for the sums to give them."]}, "run_times": {"this_property": ["r²SCAN single point, 2 runs (10 atoms): 11 s (32 k-points) and 23 s (96 k-points) on 4 vCPUs (AMD EPYC).", "r²SCAN single point with band energies, 4 runs (10 atoms, 32 k-points): from 14 s (bands at 22 k-points) to 18 s (bands at 31 k-points) on 4 vCPUs (AMD EPYC), summing to 65 s.", "r²SCAN+SOC single point with band energies, 9 runs (10 atoms, 32 k-points): from 11 s (bands at 6 k-points) to 63 s (bands at 109 k-points) on 16 vCPUs, summing to 4.5 min.", "Gaussian-process model of a hybrid's correction to the bands, 4 runs: 2 s each on 4 vCPUs (Intel Xeon), summing to 8 s.", "HSE06+SOC single point with band energies, 3 runs (10 atoms, 16 k-points, light settings): from 64 s (bands at 12 k-points) to 98 s (bands at 18 k-points) on 32 vCPUs (AMD EPYC), summing to 4.0 min.", "BoltzTraP2, band interpolation and Boltzmann transport (10 atoms, 9 bands, 240 irreducible k-points): 4 s on 4 vCPUs (Intel Xeon).", "BoltzTraP2, band interpolation and search for valleys (10 atoms, 9 bands, 240 irreducible k-points): 2 s on 4 vCPUs (Intel Xeon).", "Together these used 3.5 vCPU-hours."]}}